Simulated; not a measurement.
{"formula": "Ba2AuBi5", "space_group": "I4mm", "property": "optical response and colour of a metal", "method": {"name": "r²SCAN+rVV10", "program": "dft", "known_error": "In our tests on 21 metals, its reflectance near 633 nm missed the measured one by 4 percentage points in the median, but by 19 to 28 in copper, TiN and AuAl₂, and in an earlier test by 38 in VN."}, "notes": ["The spectrum is that of independent particles, without local fields or spin–orbit coupling. The free electrons' damping isn't calculated, but taken as 0.1 eV. The transitions between bands are smeared by 0.1 eV, and their lifetimes, which would smooth peaks and dips, are left out.", "A reflectance is a flat surface's at normal incidence, and the colour is that of its mirror reflection in daylight. They and ε are means over polarisations. The film is free-standing and has that mean ε, and the sunlight is AM1.5G. The sphere is far smaller than the wavelength, and a value for a range is a mean over photon energy.", "The lowest plasmon is taken as the first energy at which ε₁ rises through zero with an ε₂ under 2, or under 5 if that zero is sharp. The strongest peak of energy loss can lie far higher. Over 8 eV ε₁ often grazes zero, so the plasmon can be many eV wide, and another zero could have counted. Its energy hasn't been tested against measurement."], "structure": {"cell": {"a": 7.182, "c": 10.538}, "sites": [["Ba", "4b", 0, 0.5, 0], ["Au", "2a", 0, 0, 0.1566], ["Bi", "2a", 0, 0, 0.4793], ["Bi", "8c", 0.2335, 0.2335, 0.7479]], "relaxed_in": "r²SCAN+rVV10", "starting_structure": "a calculated one from the Alexandria database"}, "values": {"unscreened_plasma_energy_of_free_electrons_eV": 4.52, "least_unscreened_plasma_energy_over_polarisations_eV": 3.29, "polarisation_of_plasmon_and_onset": "across c", "lowest_plasmon_eV": 10.38, "interband_onset_eV": null, "reflectance_percent": {"450 nm": 54, "550 nm": 58, "633 nm": 63, "650 nm": 64}, "permittivity_at_633_nm": {"ε1": -10, "ε2": 14}, "interband_ε2": {"0.5 eV": 90, "0.75 eV": 61, "1 eV": 43, "1.25 eV": 27, "1.5 eV": 20, "2 eV": 13, "3 eV": 8.1, "5 eV": 5.6}, "plasmonic_quality_−ε1/ε2_at_633_nm": 0.72, "colour_CIELAB": {"L*": 81, "a*": 2, "b*": 4, "C*": 4}, "sunlight_absorbed_by_an_opaque_piece_percent": 34, "daylight_through_a_10_nm_film_percent": 35, "width_of_hyperbolic_range_eV": 0.0, "absorption_of_a_small_sphere_in_water_um2_per_um3": {"400 to 700 nm": 22, "700 to 1350 nm": 4.9}, "mean_interband_ε2_from_800_to_2500_nm": 44}, "ground_state": {"method": "r²SCAN+rVV10", "program": "dft", "energy_above_hull_meV_per_atom": 122, "magnetic_order": "none"}, "notes_on_the_results": {"notes": ["The free electrons' plasma energy is 4.52 eV (5.0 across c and 3.3 along c). The plasmon is given for light polarised across c, where the crystal conducts best. With the transitions between bands, the lowest plasmon lies at 10.38 eV, where that polarisation's ε₁ rises through zero and ε₂, with the free electrons' part, is 0.79.", "For light polarised across c, the ε₂ of the transitions between bands is already over 1 at 0.3 eV, the lowest energy that is looked at, so no onset is given. A clear window, in which it stays under 1 just above the plasmon, is looked for only where the plasmon lies under 5 eV.", "At 633 nm, by axis, ε is −14 + 16i across c and −2.9 + 10i along c. Depending on the polarisation, it reflects 70% across c and 50% along c, a contrast of 21 points by the unrounded values.", "The absorption of a small sphere of it in water has no strong, clear peak between 0.5 and 5 eV, but rises to 81 μm² per μm³ by 5 eV. The sphere's plasmon needs ε₁ near −3.5 and a small ε₂.", "From 2.18 eV to 3.24 eV, ε₁ is negative for one polarisation and positive for another, and that is the widest of several such stretches. But to count as hyperbolic it has to be larger in size than ε₂ in both, and no such range is 0.05 eV wide. Within that stretch it comes nearest at 2.36 eV, where ε is −9.5 + 10i across c and 2.4 + 9.5i along c."]}, "run_times": {"this_property": ["r²SCAN+rVV10 single point with independent-particle optics (8 atoms, 6×6×6 k-mesh, 142 bands, k·p interpolation between the k-points): 2.5 min on 4 vCPUs (Intel Xeon)."]}}